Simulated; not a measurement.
{"formula": "ZnIn2O4", "space_group": "Pnma", "property": "relaxed structure and formation energy", "method": {"name": "r²SCAN", "program": "dft", "known_error": "On oxides and halides in our tests, it missed measured formation enthalpies by 0.07 eV per atom and volumes by 1% on average. Its competing phases and elements may have used any of our builds. Put on one zero, their energies agreed within 0.13 meV per atom in nine of ten, but about one magnetic run in fifty ended in another state."}, "notes": ["A learned potential took the relaxation's first steps, and DFT finished it. No distortion of lower symmetry was looked for, except any that an order of spins or orbitals brings, so the crystal may be unstable against one.", "The hull is built from a list of measured and predicted phases of these elements, in the same method. Most of those were relaxed by a learned potential and then loosely by DFT, which in a few left the potential's cell as it was.", "A label such as In1 counts that element's sites, in the structure's order.", "The formation energy is relative to hcp Zn, tetragonal In and O₂ molecules.", "The relaxed crystal is itself among the listed phases, one from the Materials Project.", "The gap of an oxide of Zn, Cd, In or tetravalent Sn in r²SCAN is often half the real one."], "structure": {"cell": {"a": 10.41, "b": 3.284, "c": 10.536}, "sites": [["Zn", "4c", 0.1307, 0.25, 0.0833], ["In", "4c", 0.1115, 0.25, 0.4178], ["In", "4c", 0.139, 0.25, 0.7852], ["O", "4c", 0.0244, 0.25, 0.6132], ["O", "4c", 0.2261, 0.25, 0.2425], ["O", "4c", 0.261, 0.25, 0.9615], ["O", "4c", 0.4591, 0.25, 0.3746]], "relaxed_in": "r²SCAN", "before_relaxation": {"source": "a calculated one from the Alexandria database", "space_group": "Pnma", "cell": {"a": 10.54, "b": 3.337, "c": 10.742}, "sites": [["Zn", "4c", 0.1335, 0.25, 0.0867], ["In", "4c", 0.1121, 0.25, 0.4187], ["In", "4c", 0.1366, 0.25, 0.7865], ["O", "4c", 0.0236, 0.25, 0.6129], ["O", "4c", 0.2284, 0.25, 0.2448], ["O", "4c", 0.2601, 0.25, 0.9614], ["O", "4c", 0.4614, 0.25, 0.3731]]}}, "values": {"formation_energy_eV_per_atom": -1.716, "energy_above_hull_meV_per_atom": 73, "cohesive_energy_eV_per_atom": 4.24, "band_gap_eV": 1.23, "gap_is_direct": false, "least_direct_gap_eV": 1.26, "density_g_per_cm3": 6.62, "volume_Å3_per_atom": 12.86, "magnetic_order": "none", "dimensions_of_bonding": 3, "is_polar": false, "nearest_neighbours_Å": {"Zn–O": 1.84, "In–O": 2.15}, "neighbours": {"Zn": "3 O (1 at 1.84, 1 at 1.87 and 1 at 1.95 Å) [ZnO₃, flat, with angles of 103, 107 and 151°]", "In1 and In2": "6 O at 2.15 to 2.25 Å [InO₆ octahedron, angles 79 to 103°]", "O1": "4 In (1 at 2.17, 2 at 2.19 and 1 at 2.25 Å)", "O2 and O3": "1 Zn at 1.87 to 1.95 Å and 3 In at 2.16 to 2.25 Å", "O4": "1 Zn at 1.84 Å and 2 In at 2.15 Å"}, "shortest_distances_of_other_pairs_Å": {"Zn–In": 3.14, "Zn–Zn": 3.28, "In–In": 3.28}, "lowest_mixture_of_other_formulas": [{"formula": "In2O3", "space_group": "Ia-3", "share_of_atoms": 0.714, "formation_energy_eV_per_atom": -1.851, "structure_is_from": "the Materials Project"}, {"formula": "ZnO", "space_group": "P6_3mc", "share_of_atoms": 0.286, "formation_energy_eV_per_atom": -1.636, "structure_is_from": "the Materials Project"}], "energy_above_that_mixture_meV_per_atom": 73}, "notes_on_the_results": {"notes": ["Through its 3 O, Zn shares corners with 8 In. Through its 6 O, In1 shares edges with 6 In, and corners with 3 Zn and 3 In (In–O–In 119 to 123°). Through its 6 O, In2 shares edges with 4 In, and corners with 5 Zn and 3 In (In–O–In 119 to 123°).", "Another structure of this formula, one from the Materials Project in space group Fd-3m, lies 40 meV per atom below the crystal. That structure has a formation energy of −1.756 eV per atom and 12.7 Å³ per atom, and is listed with 14 atoms in its primitive cell. On its own mesh of k-points, that structure's gap is 1.9 eV in r²SCAN.", "No moments survive from a start with parallel spins.", "The band gap is indirect, from a point near k = (0, 0.12, 0) to Γ. At their nearest, the two edges' k-points lie 0.24 Å⁻¹ apart. The least direct gap lies at Γ. Here k is in the reciprocal axes of the conventional cell."]}, "run_times": {"relaxation_and_ground_state": ["The learned potential PET-MAD, first guess at the structure, which DFT may not use (28 atoms): 16 s on 4 vCPUs (AMD EPYC).", "r²SCAN single point (28 atoms, 32 k-points, spin-polarised): 36 s on 4 vCPUs (AMD EPYC).", "r²SCAN single point (28 atoms, 108 k-points): 12 s on 16 vCPUs (AMD EPYC).", "r²SCAN relaxation (28 atoms, 32 k-points, 6 steps): 15 s on 16 vCPUs (AMD EPYC).", "r²SCAN single point with band energies (28 atoms, 32 k-points, bands at 67 k-points): 16 s on 16 vCPUs (AMD EPYC).", "r²SCAN single point with band energies (28 atoms, 32 k-points, bands at 11 k-points): 23 s on 4 vCPUs (AMD EPYC).", "Together these used 16 vCPU-minutes."]}}